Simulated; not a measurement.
{"formula": "DyCoIn5", "space_group": "P4/mmm", "property": "orbital make-up of the electronic states", "method": {"name": "r²SCAN, with Löwdin's projections of the states", "program": "our DFT code", "known_error": "In our tests on 61 crystals, our DFT code and VASP agreed within 0.05 eV on a centre and 1 point on a share nine times in ten, but another choice of orbitals often changes a share by 10 to 60% of itself, and typically moves a centre by 0.1 eV, or by 0.3 for an early metal's d and 0.7 for a metal's p."}, "notes": ["Our DFT code projects the states on free atoms' orbitals, made orthogonal by Löwdin's method, and our own script averages over energy, so counts and shares are approximate.", "A shell's centre is the mean energy of the middle 80% of its filled states, over all its element's atoms, and its marks are the means around their 10% and 90% points. Its count includes its share of the bonds, so a formally empty shell has one too.", "Energies are from the Fermi level, and states are counted down to −12 eV, or −17 for Dy 5d, In 5s and In 5p. A shell may have gaps between its marks, so its centre is a mean and needn't be a level. Weight in a distant band can pull a mark far out, and the centre too.", "Densities of states are of both spins, and are converged to about 5%, except beside narrow peaks and in dips. Those at the Fermi level are averaged over about 0.1 eV, so beside a steep edge they take in its tail.", "The rest of the states lies in shells that aren't named, such as most elements' outer s, or in no orbital, as between the atoms. Most metals' empty p shells aren't projected on, so their neighbours' counts and shares take in part of that weight.", "The d shell of Dy is wide enough to take in part of the neighbours' states, so its weight in the filled states and at the Fermi level can be too high.", "These states are calculated without spin–orbit coupling, which would split In 5p.", "The remaining notes are on the crystal's structure and ground state.", "Dy is calculated as trivalent, with its 4f electrons held in the core, so their moment and levels are left out. Its PAW file is pslibrary's, regenerated with an added f projector that was set by agreement with VASP."], "structure": {"cell": {"a": 4.537, "c": 7.435}, "sites": [["Dy", "1a", 0, 0, 0], ["Co", "1b", 0, 0, 0.5], ["In", "1c", 0.5, 0.5, 0], ["In", "4i", 0, 0.5, 0.3072]], "relaxed_in": "r²SCAN", "starting_structure": "a calculated one from the Materials Project"}, "values": {"filled_shells": {"Dy 5d": {"electrons_per_atom": 2.5, "centre_eV": -2.5, "lower_mark_eV": -6.3, "upper_mark_eV": -0.6}, "Co 3d": {"electrons_per_atom": 8.0, "centre_eV": -1.36, "lower_mark_eV": -2.5, "upper_mark_eV": -0.6}, "In 5s": {"electrons_per_atom": 1.1, "centre_eV": -5.9, "lower_mark_eV": -8.9, "upper_mark_eV": -2.5}, "In 5p": {"electrons_per_atom": 2.0, "centre_eV": -3.43, "lower_mark_eV": -7.7, "upper_mark_eV": -0.9}}, "states_at_the_fermi_level_per_eV_per_atom": 0.31, "mean_states_per_eV_per_atom_in_ranges_from_the_fermi_level": {"−1.5 to 0 eV": 0.76, "−0.3 to 0 eV": 0.33, "0 to 0.3 eV": 0.33, "0 to 1.5 eV": 0.43}, "shares_at_the_fermi_level_percent": {"In 5p": 41, "Co 3d": 31, "Dy 5d": 17, "In 5s": 8, "the rest": 3}, "states_at_the_fermi_level_per_eV_per_atom_of_its_element": {"Dy 5d": 0.36, "Co 3d": 0.67, "In 5s": 0.033, "In 5p": 0.18}}, "ground_state": {"method": "r²SCAN", "program": "our DFT code", "energy_above_hull_meV_per_atom": 0, "magnetic_order_without_4f_moments": "none"}, "notes_on_the_results": {"notes": ["Within 1.5 eV of the Fermi level the density of states, per eV and atom and averaged over about 0.1 eV, is highest (1.78) at −1.10 eV. It stays above half of that from −1.28 to −0.93 eV. Within 1.5 eV of the Fermi level it is lowest (0.31) at the Fermi level."]}, "run_times": {"this_property": ["Our DFT code, r²SCAN single point with density of states (7 atoms, 320 k-points, 2,025-point k-mesh for the density of states): 36 s on 4 vCPUs (AMD EPYC)."]}}